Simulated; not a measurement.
{"formula": "Cu2CdSiSe3S", "space_group": "Cm", "property": "point defect", "of": {"defect": "N on S's site"}, "method": {"name": "DD-RSH-CAM supercell at one k-point, with the atoms held where r²SCAN left them after a search in PBEsol, and corrected for its size", "program": "VASP 6.6.1, with our DFT code for the band gap and the permittivities, our DFT code for the step to the valence-band top, and pydefect 0.10.1 for the correction", "known_error": "Four deep acceptors' levels were 0.4 to 1.2 eV deeper than measured. Any check of this hybrid's levels against measurement, here or in the notes, used r²SCAN's step from the supercell's highest filled level to the valence-band top. None was repeated with the hybrid's own step, which is used here. That step is calculated in our DFT code, and is taken to be the same in VASP."}, "notes": ["Charges from +1 to −1 were calculated, in a supercell of 48 atoms whose images lie 10.4 Å apart. There, at one mean-value k-point, away from Γ, VASP relaxed eleven defect structures with PBEsol, and then, with r²SCAN, the best at each charge that the defect held. A relaxation stops, often at its first step in the second functional, once it is predicted to gain under 4 meV more in the first or 8 meV in the second, and that gain is counted. One that runs out of steps may have up to 50 meV left. The size correction (after Kumagai and Oba) uses a static permittivity of 10.1 to 11.2 by axis.", "Only the nearest neighbours are listed, so longer bonds may be left out.", "The remaining notes are on the crystal's structure and ground state.", "r²SCAN puts Cu's and Ag's filled d levels too high, so such a compound's gap is typically 0.6 to 1.1 eV too narrow, and can close."], "caution": "Some of these results are doubtful; see the notes after them.", "values": {"host_band_gap_eV": 2.19, "stable_charges": [0, -1], "transition_levels": [{"charges": "0/-1", "above_valence_band_eV": 1.0, "below_conduction_band_eV": 1.19}]}, "structure": {"cell": {"a": 7.996, "b": 8.022, "c": 6.658, "beta": 126.3}, "sites": [["Cu", "4b", 0, 0.2357, 0], ["Cd", "2a", 0.4883, 0, 0.4791], ["Si", "2a", 0.9994, 0, 0.4806], ["Se", "2a", 0.6423, 0, 0.2172], ["Se", "4b", 0.1274, 0.2235, 0.7484], ["S", "2a", 0.0897, 0, 0.2321]], "relaxed_in": "r²SCAN", "starting_structure": "a calculated one from the Open Quantum Materials Database"}, "ground_state": {"method": "r²SCAN", "program": "our DFT code", "energy_above_hull_meV_per_atom": 7, "magnetic_order": "none"}, "notes_on_the_results": {"notes": ["VASP then ran DD-RSH-CAM on two of the defect's structures and on the perfect cell, with the atoms held. Those are the states that were stable in r²SCAN or might become so, and the hybrid hasn't tested any other charge. The valence-band top is the perfect cell's highest level, moved by DD-RSH-CAM's own step from its k-point to the true top, and the gap of 2.2 eV is DD-RSH-CAM's by our DFT code. The step from the perfect cell's highest filled level to the valence-band top is 0.29 eV, by two DD-RSH-CAM runs in our DFT code on r²SCAN's structures: the perfect supercell at its one k-point, and the crystal's own cell on a k-mesh. Having only one k-point shifts that level, usually downwards through the exact exchange, and counting the step from it cancels that error. DD-RSH-CAM's share of exact exchange falls from 100% at short range to 12% at long range, which is the inverse of the crystal's electronic permittivity, and is half way between at 0.4 Å. In our tests DD-RSH-CAM gives Cu₂O its measured gap, but makes those of CuCl, CuBr and CuI 0.5 to 0.8 eV too wide.", "As the Fermi level rises through the gap, the defect's charge goes from 0 to −1. (0/−1) lies 1.00 eV above the valence-band top and 1.19 eV below the conduction-band bottom. No positive state was found to be stable in the gap.", "Counting from the valence-band top, the study from r²SCAN's energies, in HSE06's gap of 1.7 eV, has (0/−1) at 0.09 eV. That puts (0/−1) 1.58 eV below HSE06's conduction-band bottom.", "At a charge of −1, it has 1 Si at 1.69 Å, 2 Cu at 1.96 Å and 1 Cd at 2.22 Å, where S had 1 Si at 2.16 Å, 2 Cu at 2.27 Å and 1 Cd at 2.58 Å. At a charge of 0, with one unpaired electron and 87% of the atoms' spin on one Cu, it has 1 Si at 1.70 Å, 2 Cu at 1.95 Å and 1 Cd at 2.24 Å, where S had 1 Si at 2.16 Å, 2 Cu at 2.27 Å and 1 Cd at 2.58 Å.", "At a charge of 0, DD-RSH-CAM leaves a force of 1.1 eV/Å, net of any in the perfect cell, on an atom, so that state might gain up to some tenths of an eV by relaxing."]}, "run_times": {"this_property": ["Our DFT code, r²SCAN DFPT permittivity and Born charges with their ground state (8 atoms, 128 k-points, 432-point k-mesh for the density and further k-points of its own for the field's response): 93 s on 16 vCPUs (AMD EPYC).", "Our DFT code, RPA@r²SCAN dielectric matrix at one q-point with its ground state (8 atoms, 4 k-points, 718 empty bands, 150 eV screening cutoff): 24 s on 16 vCPUs (Intel Xeon).", "Our DFT code, DD-RSH-CAM single point (8 atoms, 100 k-points): 99 s on 16 vCPUs (Intel Xeon).", "Our DFT code, DD-RSH-CAM's screened stand-in single point with band energies (8 atoms, 100 k-points, bands at 2 k-points): 3.3 min on 16 vCPUs (Intel Xeon).", "Our DFT code, r²SCAN single point (8 atoms, 60 k-points): 9 s on 4 vCPUs (AMD EPYC).", "Our DFT code, HSE06 single point with band energies (8 atoms, 100 k-points, bands at 2 k-points): 2.0 min on 16 vCPUs (Intel Xeon).", "Our DFT code, r²SCAN single point with band energies (8 atoms, 5×5×5 k-mesh, bands at 4 k-points): 28 s on 4 vCPUs (Intel Xeon).", "Our DFT code, r²SCAN DFPT Γ-point phonons, permittivity and Born charges with their ground state (8 atoms, 128 k-points, 432-point k-mesh for the density and further k-points of its own for the field's response): 2.2 min on 16 vCPUs (AMD EPYC).", "pydefect, finite-size charge corrections, 11 runs: 2 to 4 s each on 4 vCPUs (Intel Xeon), summing to 35 s.", "Our DFT code, DD-RSH-CAM single point of the perfect supercell for the step to the valence-band top (48 atoms, 1 k-point): 34 s on 16 vCPUs (Intel Xeon).", "Our DFT code, DD-RSH-CAM single point with band edges for the step to the valence-band top (8 atoms, 125 k-points): 53 s on 16 vCPUs (Intel Xeon).", "Its runs, timed or not, include those on the perfect crystal, and the semilocal search for the defect's structures."]}}